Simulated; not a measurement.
{"formula": "Ag2SnTe3", "space_group": "Fdd2", "property": "band gap", "method": {"name": "HSE06, without phonons or spin–orbit coupling, but for the values that name the coupling", "program": "dft", "known_error": "In our tests on 80 compounds of Cu or Ag, HSE06 missed the measured gap by 0.35 eV on average, and was usually too narrow."}, "notes": ["The change that spin–orbit coupling makes to the gap is from HSE06 made self-consistent with it.", "The remaining notes are on the crystal's structure and ground state.", "r²SCAN+rVV10 puts Cu's and Ag's filled d levels too high, so such a compound's gap is typically 0.6 to 1.1 eV too narrow, and can close."], "caution": "Some of these results are doubtful; see the notes after them.", "values": {"band_gap_eV": 0.3, "gap_type": "direct", "valence_top_at": "Γ", "conduction_bottom_at": "Γ", "least_direct_gap_eV": 0.3, "band_gap_with_spin_orbit_eV": 0.12, "least_direct_gap_with_spin_orbit_eV": 0.12}, "measured": ["Measured on Ag2SnTe3 (phase not stated): band gap 0.08 eV (electrical).", "Measured on Ag2SnTe3 (phase not stated): band gap 0.08 eV (thermal gap, transport)."], "structure": {"cell": {"a": 9.09, "b": 27.356, "c": 12.682}, "sites": [["Ag", "8a", 0, 0, 0], ["Ag", "8a", 0, 0, 0.4868], ["Ag", "16b", 0.0185, 0.1726, 0.4916], ["Sn", "16b", 0.0143, 0.3342, 0.4931], ["Te", "16b", 0.003, 0.0812, 0.8624], ["Te", "16b", -0.0007, 0.4137, 0.8784], ["Te", "16b", 0.0053, 0.2467, 0.8659]], "relaxed_in": "r²SCAN+rVV10", "starting_structure": "a calculated one from the Alexandria database"}, "ground_state": {"method": "r²SCAN+rVV10", "program": "dft", "energy_above_hull_meV_per_atom": 40, "band_gap_eV": 0.0, "band_gap_with_spin_orbit_eV": 0.0, "magnetic_order": "none"}, "notes_on_the_results": {"notes": ["In so narrow a gap the coupling may have inverted the bands, which this calculation doesn't check."]}, "run_times": {"this_property": ["HSE06 single point with band energies, 8 runs (24 atoms, bands at 4 k-points): from 70 s (9 k-points) to 1.9 min (15 k-points) on 32 vCPUs (AMD EPYC), summing to 13 min.", "HSE06 single point (24 atoms, 15 k-points): 4.6 min on 32 vCPUs (AMD EPYC).", "HSE06 single point (24 atoms, 9 k-points): 5.4 min on 16 vCPUs (AMD EPYC).", "HSE06+SOC single point with band energies, 5 runs (24 atoms, 15 k-points): from 28 min (bands at 1 k-point) to 90 min (bands at 10 k-points) on 8 vCPUs (AMD EPYC), summing to 4.5 h.", "Together these used 46 vCPU-hours."]}}